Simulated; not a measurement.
{"formula": "Ni6SbTe2", "space_group": "I4mm", "property": "optical response and colour of a metal", "method": {"name": "r²SCAN", "program": "dft", "known_error": "In our tests on 21 metals, its reflectance near 633 nm missed the measured one by 4 percentage points in the median, but by 19 to 28 in copper, TiN and AuAl₂, and in an earlier test by 38 in VN."}, "notes": ["The spectrum is that of independent particles, without local fields or spin–orbit coupling. The free electrons' damping isn't calculated, but taken as 0.1 eV. The transitions between bands are smeared by 0.1 eV, and their lifetimes, which would smooth peaks and dips, are left out.", "A reflectance is a flat surface's at normal incidence, and the colour is that of its mirror reflection in daylight. They and ε are means over polarisations. The film is free-standing and has that mean ε, and the sunlight is AM1.5G. The sphere is far smaller than the wavelength, and a value for a range is a mean over photon energy.", "The lowest plasmon is taken as the first energy at which ε₁ rises through zero with an ε₂ under 2, or under 5 if that zero is sharp. The strongest peak of energy loss can lie far higher. Over 8 eV ε₁ often grazes zero, so the plasmon can be many eV wide, and another zero could have counted. Its energy hasn't been tested against measurement."], "structure": {"cell": {"a": 3.795, "c": 18.933}, "sites": [["Ni", "2a", 0, 0, 0], ["Ni", "2a", 0, 0, 0.3085], ["Ni", "4b", 0, 0.5, 0.0922], ["Ni", "4b", 0, 0.5, 0.4063], ["Sb", "2a", 0, 0, 0.4986], ["Te", "2a", 0, 0, 0.1762], ["Te", "2a", 0, 0, 0.8164]], "relaxed_in": "r²SCAN", "starting_structure": "a calculated one from the Materials Project"}, "values": {"unscreened_plasma_energy_of_free_electrons_eV": 3.75, "least_unscreened_plasma_energy_over_polarisations_eV": 1.7, "polarisation_of_plasmon_and_onset": "across c", "lowest_plasmon_eV": 17.07, "interband_onset_eV": null, "reflectance_percent": {"450 nm": 42, "550 nm": 51, "633 nm": 58, "650 nm": 60}, "permittivity_at_633_nm": {"ε1": -6.1, "ε2": 13}, "interband_ε2": {"0.5 eV": 83, "0.75 eV": 62, "1 eV": 34, "1.25 eV": 30, "1.5 eV": 21, "2 eV": 12, "3 eV": 8.2, "5 eV": 7.9}, "plasmonic_quality_−ε1/ε2_at_633_nm": 0.48, "colour_CIELAB": {"L*": 77, "a*": 4, "b*": 11, "C*": 11}, "sunlight_absorbed_by_an_opaque_piece_percent": 40, "daylight_through_a_10_nm_film_percent": 38, "width_of_hyperbolic_range_eV": 0.0, "absorption_of_a_small_sphere_in_water_um2_per_um3": {"400 to 700 nm": 24, "700 to 1350 nm": 5.4}, "mean_interband_ε2_from_800_to_2500_nm": 43}, "ground_state": {"method": "r²SCAN", "program": "dft", "energy_above_hull_meV_per_atom": 36, "magnetic_order": "none"}, "notes_on_the_results": {"notes": ["The free electrons' plasma energy is 3.75 eV (4.4 across c and 1.7 along c). The plasmon is given for light polarised across c, where the crystal conducts best. That polarisation's ε₁ first rises through zero at 2.94 eV, but with an ε₂ of 8.0 that is too damped to count as a plasmon. The lowest zero that is sharp, or has little loss, is the plasmon at 17.07 eV.", "For light polarised across c, the ε₂ of the transitions between bands is already over 1 at 0.3 eV, the lowest energy that is looked at, so no onset is given. A clear window, in which it stays under 1 just above the plasmon, is looked for only where the plasmon lies under 5 eV.", "At 633 nm, depending on the polarisation, it reflects 59% across c and 56% along c, a contrast of 4 points by the unrounded values.", "The absorption of a small sphere of it in water has no strong, clear peak between 0.5 and 5 eV. The sphere's plasmon needs ε₁ near −3.5 and a small ε₂.", "From 7.18 eV to 7.95 eV, ε₁ is negative for one polarisation and positive for another, and that is the widest of several such stretches. But to count as hyperbolic it has to be larger in size than ε₂ in both, and no such range is 0.05 eV wide. Within that stretch it comes nearest at 7.73 eV, where ε is 0.55 + 6.7i across c and −0.69 + 8.0i along c."]}, "run_times": {"this_property": ["r²SCAN single point with independent-particle optics (9 atoms, 512 k-points, 153 bands, k·p interpolation between the k-points): 2.5 min on 4 vCPUs (AMD EPYC)."]}}